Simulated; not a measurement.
{"formula": "Tl4CdI6", "space_group": "P4/mnc", "property": "large polarons", "method": {"name": "r²SCAN+rVV10, by Fröhlich's model and Feynman's solution of it, from the band masses, the Born charges and the vibrations at Γ, with the response to a field in r²SCAN", "program": "dft", "known_error": "In our tests on six simple semiconductors and halides, the electrons' coupling lay within 20% of the value that follows from measurements in five (listed by Devreese, arXiv:cond-mat/0004497) and was half of it in CuCl (whose measured phonon we took from memory), and holes, edges of d or f bands and compounds of Pb, Bi or Po weren't tested."}, "notes": ["Spin–orbit coupling is left out. Where an edge is made of the levels of Tl or I, other than s levels, it can change that carrier's mass severalfold, and the other values change with the mass.", "Masses are in electron masses, at the polar phonons' energy from each band edge, and α is the Fröhlich coupling. The model leaves out short-range forces, which can trap a carrier whatever its α.", "The remaining notes are on the crystal's structure and ground state.", "Without spin–orbit coupling, the gap in r²SCAN+rVV10 of a halide of Tl or Pb is typically about 10% too narrow.", "With spin–orbit coupling a gap in r²SCAN+rVV10 is usually too narrow, so it needn't be nearer the real one than the gap without."], "caution": "Some of these results are doubtful; see the notes after them.", "structure": {"cell": {"a": 9.102, "c": 9.706}, "sites": [["Tl", "8g", 0.1457, 0.6457, 0.25], ["Cd", "2a", 0, 0, 0], ["I", "4e", 0, 0, 0.2933], ["I", "8h", 0.1417, 0.3122, 0]], "relaxed_in": "r²SCAN+rVV10", "starting_structure": "a measured one from the Crystallography Open Database"}, "values": {"electron_frohlich_coupling": 2.31, "electron_polaron_binding_meV": 27, "electron_polaron_mass_m_e": 0.51, "hole_frohlich_coupling": 3.16, "hole_polaron_binding_meV": 38, "hole_polaron_mass_m_e": 1.2, "mean_longitudinal_polar_phonon_meV": 11}, "ground_state": {"method": "r²SCAN+rVV10", "program": "dft", "energy_above_hull_meV_per_atom": 0, "magnetic_order": "none"}, "notes_on_the_results": {"notes": ["ε∞ is 6.11 and ε₀ is 21.3, and 1/ε∞ − 1/ε₀, as a mean over directions, is 0.116. The longitudinal polar modes that screen most lie between 10 and 12 meV.", "Electrons, at Γ: the conductivity mass is 0.32, and α uses ⟨√m⟩² = 0.32. Summed over the polar modes, α is 2.31, and with a mean phonon of 11 meV the length √(ħ/2mω) is 32.1 Å. The polaron is bound by 27.2 meV, and its mass is 0.51.", "Holes, at Γ: the conductivity mass is 0.59, and α uses ⟨√m⟩² = 0.61. Summed over the polar modes, α is 3.16, and with a mean phonon of 11 meV the length √(ħ/2mω) is 23.5 Å. The polaron is bound by 37.7 meV, and its mass is 1.2.", "The lowest vibration at Γ, at 19 cm⁻¹, is too near zero to tell whether the crystal would distort.", "The remaining notes are on the crystal's structure and ground state.", "The ground state's band edges weren't searched for again with spin–orbit coupling, so its gap with that may be too wide."]}, "run_times": {"this_property": ["r²SCAN+rVV10 finite-difference Γ-point phonons with their ground state (22 atoms, 3×3×3 k-mesh): 2.5 min on 16 vCPUs (AMD EPYC).", "r²SCAN DFPT permittivity and Born charges with their ground state (22 atoms, 3×3×3 k-mesh, further k-points of its own for the field's response): 59 s on 16 vCPUs (AMD EPYC).", "r²SCAN+rVV10 single point with band energies (22 atoms, 3×3×3 k-mesh, bands at 49 k-points): 20 s on 16 vCPUs (AMD EPYC).", "Together these used 62 vCPU-minutes."]}}